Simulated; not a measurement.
{"material": "PbHfO₃/KTa₀.₂₅Nb₀.₇₅O₃ on PbHfO₃(001)", "family": "junctions of perovskite oxides", "design": {"substrate": "PbHfO3", "face": "001", "first": "PbHfO3", "second": "KTa0.25Nb0.75O3"}, "junction": "PbHfO₃/KTa₀.₂₅Nb₀.₇₅O₃ on PbHfO₃(001)", "structure": "perovskite", "substrate": "PbHfO₃", "face": "(001)", "method": {"program": "dft", "version": "0.2.0 for most permittivities and relaxations of superlattices", "settings": "PAW at 520 eV. Each layer is relaxed in r²SCAN as a strained bulk crystal. Its band edges are those of a dielectric-dependent hybrid, which is PBE0 with its share of exact exchange set once to the inverse of the layer's electronic permittivity in r²SCAN. r²SCAN adds the shifts from a finer k-mesh and from spin–orbit coupling. The potentials at the atoms of an r²SCAN superlattice line up the two layers, whose middles are held while the interfaces relax, and the barriers are the mean of its two interfaces'."}, "check_against_measurements": {"summary": "The barrier for holes was compared with five measured junctions (Schafranek et al., 2011; Treske et al., 2015; Baniecki et al., 2017; Kim et al., 2019; Hoffmann et al., 2026), which are too few for a verdict. Two of the five are photoemission values that their authors think 0.3 and 0.4 eV too small, and two more junctions were left out since laboratories disagree. Its mean error was 0.58 eV in a value, more than the measured values' mean size of 0.34 eV, and 0.43 eV in a change between two junctions, which beats predicting no change (0.73 eV) only through one of the five. Two barriers calculated as 1.1 eV were measured as 0.16 and 0.30 eV, and one calculated as −0.54 eV as 0.15 eV. HSE06, which hadn't been chosen beforehand, did better on the same five, with 0.37 eV in a value and 0.16 eV in a change. The barrier for electrons did worse than predicting no change, with a mean error of 1.2 eV on six junctions, whose values were derived from valence offsets and gaps, or from tunnelling fits that their authors call underestimates (Kim et al., 2017 and 2019; Cho et al., 2021). Alloys and the gaps are unchecked.", "properties": {"barrier for holes": {"bar": "missed, with too few cases, an error in a change of 0.43 eV, against a bar of 0.35 and 0.73 for predicting no change, and an error in a value of 0.58 eV, against a bar of 0.17", "least_change_taken_as_resolved": "0.75 eV"}}, "failed": {"barrier for electrons": "an error in a change of 0.83 eV, against a bar of 0.13 and 0.27 for predicting no change"}}, "warnings": "An alloy is one small ordered cell, the interfaces are undoped, and the atoms don't vibrate. Whether a layer could be grown, or would relax its strain, separate or take another structure, is untested. Each bulk layer keeps a centre of inversion, so a ferroelectric is calculated unpolarised. The superlattice's free planes can polarise. In five junctions with a titanate, barring their moves in the plane changed the r²SCAN line-up by up to 0.05 eV. Relaxed in the DFT code's r²SCAN, eleven alloys' lattice constants lay from 0.1% below to 0.8% above the interpolated ones, so an alloy's strains can be out by that much. Two B cations in equal amounts are in rock-salt order, whose gap may be far from a random alloy's. The layers share an AO plane at one interface and a BO₂ plane at the other, and the barriers are the mean of the two. Those planes leave no charge even where the cations' valences differ, so any electron gas is left out.", "definitions": "The barrier for electrons is the second layer's conduction edge less the first's, and that for holes is the first's valence edge less the second's. Of the four methods, the last is the result, and the only one that the check against measurements speaks of. The substrate only sets the lattice in the plane. Strain is positive under tension, against a lattice that in an alloy is interpolated linearly between calculated ones.", "barriers_from_the_first_layer_into_the_second_eV": {"r²SCAN": {"electrons": -1.553, "holes": 0.242}, "HSE06": {"electrons": -1.503, "holes": 0.487}, "dielectric-dependent hybrid": {"electrons": -1.468, "holes": 0.434}, "that hybrid with spin–orbit coupling": {"electrons": -1.119, "holes": 0.425}}, "calculated_alignment": "staggered (type II)", "layers": [{"material": "PbHfO₃", "is_an_ordered_model_of_an_alloy": false, "strains_along_the_cell_vectors_in_the_plane_percent": [0.0, 0.0], "principal_strains_in_the_plane_percent": [0.0, 0.0], "strain_along_the_growth_percent": -0.1, "mean_bonds_A": {"Hf–O": 2.089}, "mean_B_O_B_angles_degrees": {"in the plane": 159.4, "across the plane": 159.1}, "electronic_permittivity_r2scan": 5.77, "share_of_exact_exchange": 0.173, "orbitals_of_the_edges_r2scan": {"valence": {"O 2p": 0.765, "Pb 6s": 0.226}, "conduction": {"O 2s": 0.151, "O 2p": 0.065, "Hf 5s": 0.009, "Hf 6s": 0.007, "Hf 5d": 0.074, "Pb 6p": 0.692}}, "gap_eV": {"r²SCAN": 3.124, "HSE06": 3.696, "dielectric-dependent hybrid": 3.843, "that hybrid with spin–orbit coupling": 3.484}, "structure_before_relaxing_A": {"symbols": ["O", "O", "O", "O", "O", "O", "O", "O", "O", "O", "O", "O", "Hf", "Hf", "Hf", "Hf", "Pb", "Pb", "Pb", "Pb"], "cell": [[5.814, 0.0, 0.0], [0.0, 5.814, 0.0], [0.0, 0.0, 8.222]], "positions": [[1.30815, 1.59885, -0.205556], [4.21515, 1.30815, 0.205556], [1.59885, 4.50585, -0.205556], [4.50585, 4.21515, 0.205556], [0.290692, 0.0, 2.0555], [2.616308, 2.907, 2.0555], [1.30815, 1.59885, 4.316556], [4.21515, 1.30815, 3.905444], [1.59885, 4.50585, 4.316556], [4.50585, 4.21515, 3.905444], [-0.290692, 0.0, 6.1665], [3.197692, 2.907, 6.1665], [0.0, 0.0, 0.0], [2.907, 2.907, 0.0], [0.0, 0.0, 4.111], [2.907, 2.907, 4.111], [2.907, 0.0, 2.0555], [0.0, 2.907, 2.0555], [2.907, 0.0, 6.1665], [0.0, 2.907, 6.1665]]}, "structure_after_relaxing_A": {"symbols": ["O", "O", "O", "O", "O", "O", "O", "O", "O", "O", "O", "O", "Hf", "Hf", "Hf", "Hf", "Pb", "Pb", "Pb", "Pb"], "cell": [[5.814, 0.0, 0.0], [0.0, 5.814, 0.0], [0.0, 0.0, 8.213996]], "positions": [[1.283316, 1.622323, 7.927614], [4.190316, 1.284677, 0.286381], [1.623684, 4.529323, 7.927614], [4.530684, 4.191677, 0.286381], [0.377226, 0.03562, 2.053499], [2.529774, 2.94262, 2.053499], [1.283316, 1.622323, 4.393379], [4.190316, 1.284677, 3.820616], [1.623684, 4.529323, 4.393379], [4.530684, 4.191677, 3.820616], [5.436774, -0.03562, 6.160497], [3.284226, 2.87138, 6.160497], [0.0, -0.0, 0.0], [2.907, 2.907, 0.0], [0.0, -0.0, 4.106998], [2.907, 2.907, 4.106998], [2.946276, -0.061024, 2.053499], [-0.039276, 2.845976, 2.053499], [2.867724, 0.061024, 6.160497], [0.039276, 2.968024, 6.160497]]}}, {"material": "KTa₀.₂₅Nb₀.₇₅O₃", "is_an_ordered_model_of_an_alloy": true, "strains_along_the_cell_vectors_in_the_plane_percent": [2.92, 2.92], "principal_strains_in_the_plane_percent": [2.92, 2.92], "strain_along_the_growth_percent": -1.0, "mean_bonds_A": {"Ta–O": 2.026, "Nb–O": 2.031}, "mean_B_O_B_angles_degrees": {"in the plane": 180.0, "across the plane": 180.0}, "electronic_permittivity_r2scan": 5.68, "share_of_exact_exchange": 0.176, "orbitals_of_the_edges_r2scan": {"valence": {"O 2p": 1.0}, "conduction": {"Ta 5d": 0.019, "Nb 4d": 0.981}}, "gap_eV": {"r²SCAN": 1.813, "HSE06": 2.68, "dielectric-dependent hybrid": 2.809, "that hybrid with spin–orbit coupling": 2.79}, "structure_before_relaxing_A": {"symbols": ["O", "O", "O", "O", "O", "O", "O", "O", "O", "O", "O", "O", "Ta", "Nb", "Nb", "Nb", "K", "K", "K", "K"], "cell": [[5.814, 0.0, 0.0], [0.0, 5.814, 0.0], [0.0, 0.0, 7.852182]], "positions": [[1.30815, 1.59885, -0.196302], [4.21515, 1.30815, 0.196302], [1.59885, 4.50585, -0.196302], [4.50585, 4.21515, 0.196302], [0.290704, 0.0, 1.963045], [2.616296, 2.907, 1.963045], [1.30815, 1.59885, 4.122393], [4.21515, 1.30815, 3.729789], [1.59885, 4.50585, 4.122393], [4.50585, 4.21515, 3.729789], [-0.290704, 0.0, 5.889136], [3.197704, 2.907, 5.889136], [0.0, 0.0, 0.0], [2.907, 2.907, 0.0], [0.0, 0.0, 3.926091], [2.907, 2.907, 3.926091], [2.907, 0.0, 1.963045], [0.0, 2.907, 1.963045], [2.907, 0.0, 5.889136], [0.0, 2.907, 5.889136]]}, "structure_after_relaxing_A": {"symbols": ["O", "O", "O", "O", "O", "O", "O", "O", "O", "O", "O", "O", "Ta", "Nb", "Nb", "Nb", "K", "K", "K", "K"], "cell": [[5.814, 0.0, 0.0], [0.0, 5.814, 0.0], [1.3e-05, 0.000463, 7.908885]], "positions": [[1.449122, 1.449524, 7.908896], [4.364927, 1.449101, 2.9e-05], [1.449087, 4.365362, 7.908855], [4.364892, 4.364939, -1.2e-05], [4.7e-05, 0.000133, 1.979319], [2.906973, 2.9071, 1.973758], [1.454904, 1.455115, 3.9544], [4.359098, 1.455139, 3.954413], [1.454915, 4.359325, 3.954471], [4.359109, 4.359349, 3.954484], [5.813966, 0.00033, 5.929566], [2.90704, 2.907363, 5.935126], [0.0, 0.0, 0.0], [2.907, 2.907, 0.0], [7e-06, 0.000232, 3.954442], [2.907007, 2.907232, 3.954442], [2.907151, -7.8e-05, 1.980457], [-0.000127, 2.907203, 1.98045], [2.906862, 0.000541, 5.928428], [0.00014, 2.907261, 5.928434]]}}], "superlattice": {"thicknesses_A": {"KTa₀.₂₅Nb₀.₇₅O₃": 21.7, "PbHfO₃": 26.7}, "atoms_held": [1, 3, 6, 8, 11, 14, 17, 20, 23, 26, 29, 31, 34, 36, 39, 42, 45, 48, 51, 53, 56, 59, 63, 66, 70, 73, 76, 79, 82, 85, 89, 92, 95, 98, 102, 105, 108, 111, 115, 118], "structure_before_relaxing_A": {"symbols": ["O", "O", "O", "O", "O", "O", "O", "O", "O", "O", "O", "O", "O", "O", "O", "O", "O", "O", "O", "O", "O", "O", "O", "O", "O", "O", "O", "O", "O", "O", "O", "O", "O", "Ta", "Ta", "Ta", "Nb", "Nb", "Nb", "Nb", "Nb", "Nb", "Nb", "Nb", "K", "K", "K", "K", "K", "K", "K", "K", "K", "K", "K", "O", "O", "O", "O", "O", "O", "O", "O", "O", "O", "O", "O", "O", "O", "O", "O", "O", "O", "O", "O", "O", "O", "O", "O", "O", "O", "O", "O", "O", "O", "O", "O", "O", "O", "O", "O", "O", "O", "O", "Hf", "Hf", "Hf", "Hf", "Hf", "Hf", "Hf", "Hf", "Hf", "Hf", "Hf", "Hf", "Hf", "Pb", "Pb", "Pb", "Pb", "Pb", "Pb", "Pb", "Pb", "Pb", "Pb", "Pb", "Pb", "Pb"], "cell": [[5.814, 0.0, 0.0], [0.0, 5.814, 0.0], [3.6e-05, 0.001273, 48.444921]], "positions": [[1.449109, 1.449061, 1.1e-05], [1.449122, 1.449524, 7.908896], [1.449135, 1.449987, 15.817781], [4.36494, 1.449564, 7.908914], [4.364953, 1.450027, 15.817799], [1.44911, 4.366172, 48.444891], [1.449087, 4.365362, 7.908855], [1.4491, 4.365825, 15.81774], [4.364905, 4.365402, 7.908873], [4.364918, 4.365865, 15.817758], [4.7e-05, 0.000133, 1.979319], [6e-05, 0.000596, 9.888204], [7.3e-05, 0.001059, 17.797089], [2.906973, 2.9071, 1.973758], [2.906986, 2.907563, 9.882643], [2.906999, 2.908026, 17.791528], [1.454904, 1.455115, 3.9544], [1.454917, 1.455578, 11.863285], [1.45493, 1.456041, 19.77217], [4.359098, 1.455139, 3.954413], [4.359111, 1.455602, 11.863298], [4.359124, 1.456065, 19.772183], [1.454915, 4.359325, 3.954471], [1.454928, 4.359788, 11.863356], [1.454941, 4.360251, 19.772241], [4.359109, 4.359349, 3.954484], [4.359122, 4.359812, 11.863369], [4.359135, 4.360275, 19.772254], [5.813966, 0.00033, 5.929566], [5.813979, 0.000793, 13.838451], [2.90704, 2.907363, 5.935126], [2.907053, 2.907826, 13.844011], [2.907066, 2.908289, 21.752896], [-0.0, -0.0, 0.0], [1.3e-05, 0.000463, 7.908885], [2.6e-05, 0.000926, 15.81777], [2.907013, 2.907463, 7.908885], [2.907026, 2.907926, 15.81777], [7e-06, 0.000232, 3.954442], [2e-05, 0.000695, 11.863327], [3.3e-05, 0.001158, 19.772212], [2.907007, 2.907232, 3.954442], [2.90702, 2.907695, 11.863327], [2.907033, 2.908158, 19.772212], [2.907151, 5.813922, 1.980457], [2.907164, 0.000385, 9.889342], [2.907177, 0.000848, 17.798227], [5.813873, 2.907203, 1.98045], [5.813886, 2.907666, 9.889335], [5.813899, 2.908129, 17.79822], [2.906862, 0.000541, 5.928428], [2.906875, 0.001004, 13.837313], [0.00014, 2.907261, 5.928434], [0.000153, 2.907724, 13.837319], [0.000166, 2.908187, 21.746204], [1.283352, 1.623596, 23.516551], [1.283352, 1.623596, 31.730547], [1.283352, 1.623596, 39.944543], [4.190352, 1.28595, 24.089314], [4.190352, 1.28595, 32.30331], [4.190352, 1.28595, 40.517306], [4.190316, 1.284677, 0.286381], [1.62372, 4.530596, 23.516551], [1.62372, 4.530596, 31.730547], [1.62372, 4.530596, 39.944543], [4.53072, 4.19295, 24.089314], [4.53072, 4.19295, 32.30331], [4.53072, 4.19295, 40.517306], [4.530684, 4.191677, 0.286381], [0.377262, 0.036893, 25.856432], [0.377262, 0.036893, 34.070428], [0.377262, 0.036893, 42.284424], [2.52981, 2.943893, 25.856432], [2.52981, 2.943893, 34.070428], [2.52981, 2.943893, 42.284424], [1.283352, 1.623596, 28.196312], [1.283352, 1.623596, 36.410308], [1.283352, 1.623596, 44.624304], [4.190352, 1.28595, 27.623549], [4.190352, 1.28595, 35.837545], [4.190352, 1.28595, 44.051541], [1.62372, 4.530596, 28.196312], [1.62372, 4.530596, 36.410308], [1.62372, 4.530596, 44.624304], [4.53072, 4.19295, 27.623549], [4.53072, 4.19295, 35.837545], [4.53072, 4.19295, 44.051541], [5.43681, 5.779653, 21.749434], [5.43681, 5.779653, 29.96343], [5.43681, 5.779653, 38.177426], [5.43681, 5.779653, 46.391422], [3.284262, 2.872653, 29.96343], [3.284262, 2.872653, 38.177426], [3.284262, 2.872653, 46.391422], [3.6e-05, 0.001273, 23.802933], [3.6e-05, 0.001273, 32.016929], [3.6e-05, 0.001273, 40.230925], [2.907036, 2.908273, 23.802933], [2.907036, 2.908273, 32.016929], [2.907036, 2.908273, 40.230925], [2.907, 2.907, 0.0], [3.6e-05, 0.001273, 27.909931], [3.6e-05, 0.001273, 36.123927], [3.6e-05, 0.001273, 44.337923], [2.907036, 2.908273, 27.909931], [2.907036, 2.908273, 36.123927], [2.907036, 2.908273, 44.337923], [2.946312, 5.754249, 25.856432], [2.946312, 5.754249, 34.070428], [2.946312, 5.754249, 42.284424], [5.77476, 2.847249, 25.856432], [5.77476, 2.847249, 34.070428], [5.77476, 2.847249, 42.284424], [2.86776, 0.062297, 21.749434], [2.86776, 0.062297, 29.96343], [2.86776, 0.062297, 38.177426], [2.86776, 0.062297, 46.391422], [0.039312, 2.969297, 29.96343], [0.039312, 2.969297, 38.177426], [0.039312, 2.969297, 46.391422]]}, "structure_after_relaxing_A": {"symbols": ["O", "O", "O", "O", "O", "O", "O", "O", "O", "O", "O", "O", "O", "O", "O", "O", "O", "O", "O", "O", "O", "O", "O", "O", "O", "O", "O", "O", "O", "O", "O", "O", "O", "Ta", "Ta", "Ta", "Nb", "Nb", "Nb", "Nb", "Nb", "Nb", "Nb", "Nb", "K", "K", "K", "K", "K", "K", "K", "K", "K", "K", "K", "O", "O", "O", "O", "O", "O", "O", "O", "O", "O", "O", "O", "O", "O", "O", "O", "O", "O", "O", "O", "O", "O", "O", "O", "O", "O", "O", "O", "O", "O", "O", "O", "O", "O", "O", "O", "O", "O", "O", "Hf", "Hf", "Hf", "Hf", "Hf", "Hf", "Hf", "Hf", "Hf", "Hf", "Hf", "Hf", "Hf", "Pb", "Pb", "Pb", "Pb", "Pb", "Pb", "Pb", "Pb", "Pb", "Pb", "Pb", "Pb", "Pb"], "cell": [[5.814, 0.0, 0.0], [0.0, 5.814, 0.0], [3.6e-05, 0.001273, 48.444921]], "positions": [[1.436541, 1.407596, -0.198279], [1.449122, 1.449524, 7.908896], [1.420501, 1.416352, 15.812769], [4.36494, 1.449564, 7.908914], [4.402372, 1.422873, 15.824143], [1.410396, 4.401645, 48.256142], [1.449087, 4.365362, 7.908855], [1.484567, 4.340342, 15.804346], [4.364905, 4.365402, 7.908873], [4.333224, 4.329901, 15.822298], [0.070774, -0.020056, 1.96132], [6e-05, 0.000596, 9.888204], [-0.004694, -0.043755, 17.789745], [2.845996, 2.865378, 2.030804], [2.906986, 2.907563, 9.882643], [2.848206, 2.882034, 17.777622], [1.411803, 1.430245, 3.986584], [1.454917, 1.455578, 11.863285], [1.430995, 1.408347, 19.790745], [4.407005, 1.423614, 3.943531], [4.359111, 1.455602, 11.863298], [4.340922, 1.488967, 19.705234], [1.485238, 4.34832, 3.988752], [1.454928, 4.359788, 11.863356], [1.432917, 4.392358, 19.804776], [4.324309, 4.343127, 3.944855], [4.359122, 4.359812, 11.863369], [4.319122, 4.341178, 19.726788], [5.804249, -0.022312, 5.934429], [5.813979, 0.000793, 13.838451], [2.915921, 2.874645, 5.94713], [2.907053, 2.907826, 13.844011], [2.965578, 2.830598, 21.698336], [-0.04558, 0.029203, 0.001565], [1.3e-05, 0.000463, 7.908885], [0.007386, 0.179555, 15.813421], [2.907013, 2.907463, 7.908885], [2.909073, 3.100236, 15.816347], [0.006734, 0.215176, 3.970476], [2e-05, 0.000695, 11.863327], [0.209355, -0.00069, 19.75683], [2.899763, 3.134646, 3.954127], [2.90702, 2.907695, 11.863327], [3.120219, 2.916955, 19.755678], [2.897345, 5.907713, 1.991162], [2.907164, 0.000385, 9.889342], [2.966024, 0.064755, 17.771061], [5.806521, 2.984964, 1.995916], [5.813886, 2.907666, 9.889335], [5.877921, 2.955932, 17.777054], [2.910963, 0.063098, 5.960699], [2.906875, 0.001004, 13.837313], [-0.00382, 2.965651, 5.960877], [0.000153, 2.907724, 13.837319], [0.083925, 2.938298, 21.751119], [1.30982, 1.614387, 23.761411], [1.283352, 1.623596, 31.730547], [1.279185, 1.626038, 39.946089], [4.163941, 1.228581, 23.859668], [4.190352, 1.28595, 32.30331], [4.185411, 1.282938, 40.490741], [4.426687, 1.447055, 0.026768], [1.720867, 4.60006, 23.589732], [1.62372, 4.530596, 31.730547], [1.61795, 4.527267, 39.974086], [4.564727, 4.174528, 23.964643], [4.53072, 4.19295, 32.30331], [4.532551, 4.190958, 40.502646], [4.385529, 4.41781, 0.002109], [0.327179, -0.188986, 25.851269], [0.377262, 0.036893, 34.070428], [0.325732, 0.136117, 42.292864], [2.633494, 3.098173, 25.855383], [2.52981, 2.943893, 34.070428], [2.554794, 2.796976, 42.28377], [1.297534, 1.62069, 28.127237], [1.283352, 1.623596, 36.410308], [1.240038, 1.66458, 44.589459], [4.196563, 1.284506, 27.663011], [4.190352, 1.28595, 35.837545], [4.142396, 1.230877, 44.129791], [1.645047, 4.543249, 28.186385], [1.62372, 4.530596, 36.410308], [1.671478, 4.578696, 44.53531], [4.568262, 4.168412, 27.684005], [4.53072, 4.19295, 35.837545], [4.591457, 4.128837, 44.173249], [5.608298, 5.807791, 21.690471], [5.468028, 5.721315, 29.961165], [5.43681, 5.779653, 38.177426], [5.604704, 5.828927, 46.42468], [3.283516, 2.946204, 29.967335], [3.284262, 2.872653, 38.177426], [3.183334, 2.778611, 46.38139], [0.064358, 0.015908, 23.794807], [3.6e-05, 0.001273, 32.016929], [-0.00922, -0.010853, 40.222951], [2.902616, 2.905986, 23.803627], [2.907036, 2.908273, 32.016929], [2.921118, 2.927374, 40.22071], [2.894665, 2.965492, -0.008344], [-0.019114, 0.035128, 27.91909], [3.6e-05, 0.001273, 36.123927], [0.007707, -0.017295, 44.348693], [2.926459, 2.889399, 27.923831], [2.907036, 2.908273, 36.123927], [2.889495, 2.941463, 44.33332], [2.854743, 5.655091, 25.81226], [2.946312, 5.754249, 34.070428], [2.931698, 5.90543, 42.294886], [5.793143, 3.055758, 25.837729], [5.77476, 2.847249, 34.070428], [5.829237, 2.756889, 42.296113], [3.102092, 0.103746, 21.873963], [2.846293, -0.011053, 29.951669], [2.86776, 0.062297, 38.177426], [2.857885, 0.182766, 46.42149], [0.019878, 3.033844, 29.940601], [0.039312, 2.969297, 38.177426], [-0.064645, 2.929706, 46.424984]]}}, "run_times": ["r²SCAN relaxation of a strained layer in the DFT code, 4 runs (20 atoms): 31 to 100 s each on 16 vCPUs (AMD EPYC).", "r²SCAN bands and permittivity of a strained layer in the DFT code (20 atoms): 128 s on 16 vCPUs (Intel Xeon).", "r²SCAN, HSE06, dielectric-dependent hybrid and spin–orbit levels of a strained layer in the DFT code, 2 runs (20 atoms): 148 to 195 s each on 16 vCPUs (AMD EPYC).", "r²SCAN bands and permittivity of a strained layer in the DFT code (20 atoms): 266 s on 16 vCPUs (AMD EPYC).", "r²SCAN relaxation of the superlattice (120 atoms): 410 s on 16 vCPUs (AMD EPYC)."]}